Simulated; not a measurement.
{"formula": "Mg14ZnBi", "space_group": "Amm2", "property": "plasma frequency and Fermi velocity", "method": {"name": "r²SCAN", "program": "The DFT code and BoltzTraP2 26.3.1", "known_error": "In our tests on 28 metals, its plasma frequencies missed the measured ones by 13% in the median and were mostly too high, most of all in the magnets Fe and FeSn, at 1.7 and 2.6 times the measured."}, "notes": ["BoltzTraP2 interpolated the bands from 5211 irreducible k-points. The sums over the Fermi surface are at 300 K, without spin–orbit coupling. The plasma frequency is Drude's, unscreened. All electrons are taken to have one mean free path λ, which isn't calculated. Correlations that make electrons heavier are left out."], "caution": "The crystal's structure or ground state is in some doubt; see the notes after the results.", "values": {"plasma_frequency_eV": 4.66, "rms_fermi_velocity_1e5_m_per_s": 7.2, "resistivity_times_mean_free_path_1e-16_ohm_m2": 17.2, "lowest_plasma_frequency_eV": 4.43, "highest_plasma_frequency_eV": 4.82, "resistivity_times_mean_free_path_along_best_axis_1e-16_ohm_m2": 16.3, "resistivity_times_mean_free_path_along_worst_axis_1e-16_ohm_m2": 19.1}, "structure": {"cell": {"a": 10.222, "b": 6.451, "c": 10.899}, "sites": [["Mg", "2a", 0, 0, 0], ["Mg", "2a", 0, 0, 0.4987], ["Mg", "4c", 0.2452, 0, 0.6713], ["Mg", "4c", 0.2545, 0, 0.1686], ["Mg", "4d", 0, 0.2485, 0.2511], ["Mg", "4e", 0.5, 0.2486, 0.749], ["Mg", "8f", 0.2547, 0.2418, 0.92], ["Zn", "2b", 0.5, 0, 0.0069], ["Bi", "2b", 0.5, 0, 0.501]], "relaxed_in": "r²SCAN", "starting_structure": "a calculated one from the Alexandria database"}, "ground_state": {"method": "r²SCAN", "program": "dft", "energy_above_hull_meV_per_atom": 64, "magnetic_order": "none"}, "notes_on_the_results": {"notes": ["The plasma frequency is 4.82 eV along c, 4.71 along a and 4.43 along b, with a root mean square of 4.66. On their own k-mesh, these sums have 0.36 states per eV and atom at the Fermi level.", "The resistivity times λ is 16.3 × 10⁻¹⁶ Ω m² along c, 16.5 along a and 19.1 along b, with a harmonic mean of 17.2.", "The remaining notes are on the crystal's structure and ground state.", "Another structure of this formula, one from the Materials Project in space group P-6m2, lies 9 meV per atom below the crystal."]}, "run_times": {"this_property": ["r²SCAN single point with band energies, 13 runs (16 atoms, 120 k-points): from 14 s (bands at 52 k-points) to 2.5 min (bands at 1,799 k-points) on 16 vCPUs (AMD EPYC), summing to 16 min.", "BoltzTraP2, band interpolation and Boltzmann transport, 5 runs (16 atoms): from 6 s (9 bands, 52 irreducible k-points) to 29 s (10 bands, 1,799 irreducible k-points) on 4 vCPUs (AMD EPYC), summing to 58 s.", "BoltzTraP2, band interpolation and Boltzmann transport (16 atoms, 10 bands, 5,211 irreducible k-points): 95 s on 32 vCPUs (AMD EPYC).", "Together these used 5.1 vCPU-hours."]}}